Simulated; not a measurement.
{"title": "On α-AlF₃(01-12) at its sixfold site, one Al atom takes 1 DME", "sort": "ligand addition", "process": "A model of a step in thermal atomic layer etching. Materials and reagents are varied systematically, so this pair needn't be a known or workable etch.", "surface": "α-AlF₃(01-12) at its sixfold site. The reacting atom is one of the top Al atoms, chosen for its bonds to F. It starts with 6 F as neighbours, of which 1 F is terminal.", "notation": "Each energy is that of its equation's right side less the left, so it's negative where energy is released. What isn't in square brackets is a gas. DME is 1,2-dimethoxyethane.", "series": [{"series": "On fluorides and fluorinated surfaces, a metal atom takes 1 DME", "what_changes": "the surface", "here": "α-AlF₃(01-12) at its sixfold site"}, {"series": "On surfaces of AlF₃, a metal atom takes 1 DME", "what_changes": "the face or the site", "here": "α-AlF₃(01-12) at its sixfold site"}, {"series": "On α-AlF₃(01-12) at its sixfold site, one Al atom takes 1 of a neutral base", "what_changes": "the ligand", "here": "DME"}], "method": {"slab": "The slab was cut from the crystal, at r²SCAN+rVV10's lattice, as a stoichiometric and nonpolar one whose ending the learned potential PET-MAD chose. Both its sides were relaxed in r²SCAN+rVV10 before its lowest atoms were held. For this record DFT relaxed all but the 56 held atoms of the slab's 192 (Al₄₈F₁₄₄), in a periodic cell of 13.87 by 13.87 Å at 88° (1.92 nm²) that is 30 Å high.", "dft": "Plane-wave PAW DFT in our DFT code, with a cutoff of 570 eV (around which the plane waves fade out), the Γ point alone, Gaussian smearing of 0.02 eV and a dipole correction. Each gas is one molecule in a box, at the same cutoff. Structures were converged on r²SCAN+rVV10's own forces, to 0.03 eV/Å unless a doubt says otherwise, by our optimiser, in which a learned potential only chooses the next point. Each energy is then a single point with a search for lower electronic states, magnetic ones included. The values in HSE06-D3(BJ), rev-vdW-DF2, RPBE and ωB97M-V are such single points on r²SCAN+rVV10's structures, and not those methods' own minima or saddles. RPBE has no dispersion term, so can put a state that dispersion binds, as it does a large adsorbed molecule, far too high.", "search": "Each changed surface was searched with the potential PET-MAD-S 1.6, learned from r²SCAN without spin, with D3(BJ) added, in 192 to 480 relaxations from random starts, short hot dynamics, ligands placed anew and hops of anions. Only forms in which every ligand is whole and bonded to the reacting atom, and no other metal atom has moved by over 1.6 Å, were counted. Those counts include a deeper search, from new starts and with more moves of anions, for the surface without its Al atom and 3 F. For the surface without its Al atom and 3 F, with its other metal atoms free to change sites, DFT also relaxed a form that was found from another start. The vacancy was also searched without the limit on moves. More starts were then made from these states' forms and their relatives' (with other ligands, or more or fewer, on this slab or a like one), and most were first relaxed and ranked with a second learned potential. Such a start led DFT to the given form of [the surface without its Al atom and 3 F, with its other metal atoms free to change sites]. This record's counts and times leave out that ranking, and the starts that weren't kept. Molecules' shapes and spins were searched with the learned potential OrbMol-v2. DFT relaxed the lowest one or few of each, and its own lowest is given. A lower form may exist.", "crystal": "The bulk crystal is AlF₃ in the space group R-3c, relaxed in r²SCAN+rVV10, with a 5×5×5 mesh of k-points."}, "known_errors": ["This sort of step hasn't been checked against measurements on surfaces.", "A search with twice the effort and another seed led DFT to a form of one of the changed surfaces over 0.1 eV lower in 11 of 46 repeated cases (by up to 1.33 eV). Those repeats were made without any deeper search. On halides, slabs with 1.5 to 2.1 times the atoms changed 12 cases' energies by 0.076 eV on average (2.1% of their mean size), and by at most 0.22. VASP, on the same structures and where it found the same total moments, changed 26 cases' energies by 0.035 eV on average (1.3% of their mean size), and by at most 0.18. A finer k-mesh changed 24 cases' energies by 0.007 eV on average (0.2% of their mean size), and by at most 0.08.", "With two or more ligands on the atom, one search alone can miss a far lower form. ", "Molecules and crystals passed our check of the changes between like cases, against measured or tabulated enthalpies, which include the vibrations that these energies lack. r²SCAN+rVV10's mean errors, with their shares of the enthalpies' mean size, were 0.17 eV (5%) for 19 sublimations of halides, 0.10 eV (9%) for 13 gaseous dimers and adducts, 0.31 eV (33%) for 9 gas reactions that each exchange two to four F for Cl (half of it from InF₃ alone) and 0.33 eV (35%) for 4 reactions that form gaseous acetylacetonates. In the first two groups its values mostly lie above the enthalpies. On r²SCAN+rVV10's structures the four shares were 4, 8, 50 and 52% in HSE06-D3(BJ); 11, 10, 39 and 46% in rev-vdW-DF2; 43, 42, 41 and 53% in RPBE; 4, 5, 35 and 24% in ωB97M-V.", "Energies are electronic ones, extrapolated to no smearing, with no zero-point, thermal or entropy terms and no spin–orbit coupling. They hold for this slab and coverage, and the slab's size wasn't varied for this case.", "These are differences between minima. No barrier was calculated, nor any decomposition of the ligands, and each gas is the one written molecule, though some would condense or form larger ones."], "values": [{"quantity": "energy to take up the last ligand", "definition": "[the starting surface] + DME → [the surface with 1 DME on its Al atom]", "eV": {"r²SCAN+rVV10": -2.76, "HSE06-D3(BJ)": -2.39, "rev-vdW-DF2": -2.28, "RPBE": -0.51, "ωB97M-V": -2.77}, "agreement": "The 4 methods with dispersion agree on the sign, and span 0.49 eV, or 18% of r²SCAN+rVV10's value. RPBE, without dispersion, has the same sign as r²SCAN+rVV10."}, {"quantity": "energy for the atom to leave with its ligands", "definition": "[the surface with 1 DME on its Al atom] → [the surface without its Al atom and 3 F] + AlF₃(DME)", "eV": {"r²SCAN+rVV10": 6.75, "HSE06-D3(BJ)": 6.12, "rev-vdW-DF2": 5.61, "RPBE": 2.92, "ωB97M-V": 6.59}, "agreement": "The 4 methods with dispersion agree on the sign, and span 1.14 eV, or 17% of r²SCAN+rVV10's value. RPBE, without dispersion, has the same sign as r²SCAN+rVV10."}, {"quantity": "energy for the atom to leave as its plain halide", "definition": "[the starting surface] → [the surface without its Al atom and 3 F] + AlF₃", "eV": {"r²SCAN+rVV10": 5.76, "HSE06-D3(BJ)": 5.3, "rev-vdW-DF2": 4.82, "RPBE": 3.32, "ωB97M-V": 5.52}, "agreement": "The 4 methods with dispersion agree on the sign, and span 0.94 eV, or 16% of r²SCAN+rVV10's value. RPBE, without dispersion, has the same sign as r²SCAN+rVV10."}, {"quantity": "energy of the whole removal from this site", "definition": "[the starting surface] + DME → [the surface without its Al atom and 3 F] + AlF₃(DME)", "eV": {"r²SCAN+rVV10": 3.99, "HSE06-D3(BJ)": 3.73, "rev-vdW-DF2": 3.33, "RPBE": 2.42, "ωB97M-V": 3.81}, "agreement": "The 4 methods with dispersion agree on the sign, and span 0.66 eV, or 17% of r²SCAN+rVV10's value. RPBE, without dispersion, has the same sign as r²SCAN+rVV10."}, {"quantity": "energy of the vacancy's healing", "definition": "[the surface without its Al atom and 3 F] → [the surface without its Al atom and 3 F, with its other metal atoms free to change sites]", "eV": {"r²SCAN+rVV10": -0.78, "HSE06-D3(BJ)": -0.61, "rev-vdW-DF2": -0.77, "RPBE": -0.86, "ωB97M-V": -0.8}, "agreement": "The 4 methods with dispersion agree on the sign, and span 0.19 eV, or 24% of r²SCAN+rVV10's value. RPBE, without dispersion, has the same sign as r²SCAN+rVV10."}, {"quantity": "energy of the whole removal from the bulk crystal", "definition": "[one Al atom's share of the bulk crystal] + DME → AlF₃(DME)", "eV": {"r²SCAN+rVV10": 1.66, "HSE06-D3(BJ)": 1.57, "rev-vdW-DF2": 1.35, "RPBE": 0.91, "ωB97M-V": 1.54}, "agreement": "The 4 methods with dispersion agree on the sign, and span 0.31 eV, or 19% of r²SCAN+rVV10's value. RPBE, without dispersion, has the same sign as r²SCAN+rVV10."}], "notes": ["With 1 DME, 1 of the surface's own F has gone to a new site, and that state's energy includes this, on which the methods can differ much.", "The energies of leaving and removal are to the vacancy at the atom's own site. Adding the energy of healing gives them once its neighbours have moved."], "states": {"about": "All of these are r²SCAN+rVV10's, unless a key names another method. An atom's number is its place in the cell, and a bonded neighbour is any atom within about 1.3 times the sum of the covalent radii. A slab's gap and edges are those of the whole thin slab at its k-points, surface states and underside included, so they aren't the material's own. Where a molecule has no bound empty level, its LUMO is a state of its box. The dipole is the whole cell's, and is positive where its positive end is on top. Numbers differ from state to state. Positions are those of the reacting atom, its ligands and their bonded neighbours, or of the atoms around a vacancy, with the vacuum along +z.", "each": [{"state": "the starting surface", "formula": "Al₄₈F₁₄₄", "bonded_neighbours_Å": {"Al18": "F178 1.66, F65 1.84, F117 1.84, F105 1.85, F104 1.86, F61 1.90"}, "bonds_that_tie_it_to_the_surface_Å": {"Al18": [1.84, 1.84, 1.85, 1.86, 1.9]}, "bader_charges_e": {"Al18": 2.66}, "gap_eV": {"r²SCAN+rVV10": 6.76, "HSE06-D3(BJ)": 8.2}, "band_edges_from_the_vacuum_eV": {"r²SCAN+rVV10": {"highest_filled": -10.18, "lowest_empty": -3.42}, "HSE06-D3(BJ)": {"highest_filled": -11.37, "lowest_empty": -3.17}}, "dipole_e_Å": 0.0, "positions_Å": "Al18 10.82 0.39 14.92; F61 11.07 0.01 13.07; F65 12.62 0.09 15.10; F104 11.20 2.14 14.41; F105 9.06 0.62 14.42; F117 10.52 -1.41 15.13; F178 10.53 0.81 16.50"}, {"state": "the surface with 1 DME on its Al atom", "formula": "Al₄₈C₄H₁₀O₂F₁₄₄", "other_starts_relaxed_by_dft_lie_higher_by_eV": [0.08, 0.17], "bonded_neighbours_Å": {"Al18": "F65 1.76, F104 1.76, F105 1.81, F61 1.82, F117 1.86, O197 1.91"}, "bonds_that_tie_it_to_the_surface_Å": {"Al18": [1.76, 1.76, 1.81, 1.82, 1.86]}, "ligands'_bonds_to_metal_atoms_Å": ["DME: O193–Al47 1.94, O197–Al18 1.91"], "rise_from_its_starting_place_Å": -0.09, "bader_charges_e": {"Al18": 2.66, "O193": -1.21, "O197": -1.22, "sum over the ligands": 0.08}, "gap_eV": {"r²SCAN+rVV10": 6.22, "HSE06-D3(BJ)": 7.37}, "band_edges_from_the_vacuum_eV": {"r²SCAN+rVV10": {"highest_filled": -8.23, "lowest_empty": -2.01}, "HSE06-D3(BJ)": {"highest_filled": -9.12, "lowest_empty": -1.75}}, "dipole_e_Å": 1.55, "positions_Å": "Al18 10.85 0.35 14.82; Al47 14.31 0.40 14.73; F61 10.91 -0.10 13.06; F65 12.57 -0.01 14.92; F104 11.13 2.02 14.35; F105 9.06 0.57 14.79; F117 10.52 -1.45 15.18; O193 14.33 0.31 16.66; C194 15.21 -0.49 17.51; C195 13.27 0.95 17.43; C196 12.02 0.09 17.52; O197 10.92 0.62 16.71; C198 9.95 1.36 17.50; H199 14.60 -1.19 18.08; H200 15.79 0.19 18.13; H201 15.87 -1.05 16.85; H202 13.69 1.13 18.42; H203 13.05 1.92 16.98; H204 12.22 -0.93 17.19; H205 11.64 0.05 18.54; H206 9.30 1.89 16.81; H207 9.39 0.66 18.11; H208 10.48 2.10 18.09"}, {"state": "DME", "formula": "C₄H₁₀O₂", "bader_charges_e": {"O5": -1.12}}, {"state": "the surface without its Al atom and 3 F", "formula": "Al₄₇F₁₄₁", "other_starts_relaxed_by_dft_lie_higher_by_eV": [0.15, 0.2, 0.44], "bonded_neighbours_Å": {"F102": "Al17 1.64", "F60": "Al3 1.68", "F101": "Al16 1.64", "F114": "Al28 1.64", "F64": "Al46 1.64", "Al28": "F114 1.64, F96 1.77, F78 1.77, F134 1.78, F180 1.89", "Al16": "F101 1.64, F174 1.75, F99 1.76, F98 1.80, F100 1.91", "Al35": "F90 1.72, F100 1.73, F103 1.73, F145 1.81, F176 1.81"}, "gap_eV": {"r²SCAN+rVV10": 6.41, "HSE06-D3(BJ)": 7.8}, "dipole_e_Å": 0.45, "positions_Å": "Al16 10.98 3.91 14.67; Al28 10.68 -3.07 14.68; Al35 7.49 3.81 14.68; F60 11.13 -0.07 12.99; F64 13.54 -0.17 16.00; F101 11.34 2.49 15.40; F102 8.86 0.47 15.27; F114 10.93 -2.30 16.10"}, {"state": "AlF₃(DME)", "formula": "AlC₄H₁₀O₂F₃", "other_starts_relaxed_by_dft_lie_higher_by_eV": [0.08], "bonded_neighbours_Å": {"Al1": "F3 1.67, F4 1.67, F2 1.68, O5 1.97, O9 2.21"}, "bader_charges_e": {"Al1": 2.62, "F2": -0.88, "F3": -0.88, "F4": -0.89, "O5": -1.21, "O9": -1.16}, "homo_lumo_gap_eV": {"r²SCAN+rVV10": 7.14, "HSE06-D3(BJ)": 7.69}, "positions_Å": "Al1 7.32 7.27 9.71; F2 6.70 6.33 8.46; F3 6.08 7.38 10.81; F4 8.80 6.63 10.16; O5 7.75 8.66 8.37; C6 7.18 8.71 7.05; C7 8.46 9.86 8.71; C8 9.08 9.61 10.06; O9 8.02 9.05 10.82; C10 8.38 8.76 12.17; H11 6.67 7.76 6.90; H12 6.48 9.54 6.99; H13 7.99 8.84 6.33; H14 7.74 10.69 8.75; H15 9.22 10.06 7.95; H16 9.91 8.90 10.00; H17 9.42 10.55 10.51; H18 9.22 8.06 12.20; H19 7.50 8.30 12.62; H20 8.63 9.69 12.69"}, {"state": "AlF₃", "formula": "AlF₃", "bonded_neighbours_Å": {"Al1": "F4 1.63, F3 1.63, F2 1.63"}, "bader_charges_e": {"Al1": 2.6, "F4": -0.87}}, {"state": "the surface without its Al atom and 3 F, with its other metal atoms free to change sites", "formula": "Al₄₇F₁₄₁", "other_starts_relaxed_by_dft_lie_higher_by_eV": [0.31, 0.48, 0.61, 0.78, 0.84], "bonded_neighbours_Å": {"F64": "Al46 1.63", "Al46": "F64 1.63, F144 1.77, F167 1.80, F103 1.81, F60 1.89", "F103": "Al16 1.78, Al46 1.81", "F60": "Al3 1.78, Al46 1.89", "F115": "Al28 1.64", "Al47": "F173 1.66, F157 1.76, F78 1.77, F164 1.79, F169 1.84", "Al17": "F149 1.77, F105 1.78, F104 1.82, F143 1.90, F136 1.93, F150 1.97", "Al34": "F177 1.63, F175 1.81, F162 1.82, F180 1.83, F149 1.84"}, "gap_eV": {"r²SCAN+rVV10": 6.68, "HSE06-D3(BJ)": 8.1}, "dipole_e_Å": 0.27}]}, "run_times": ["r²SCAN+rVV10 relaxation in our DFT code, with the learned potential PET-MAD choosing the steps, 14 runs (188 to 208 atoms): 61 to 333 s each on 16 vCPUs (AMD EPYC, AMD EPYC 9755, Intel Xeon).", "r²SCAN+rVV10 single point in our DFT code, with a search for lower electronic states, 14 runs (188 to 208 atoms): 74 to 235 s each on 16 vCPUs (AMD EPYC, AMD EPYC 9755, Intel Xeon 6975P-C).", "search for low forms with the learned potential PET-MAD and D3(BJ), 5 runs (188 to 208 atoms): 4,344 to 5,615 s each on 16 vCPUs (AMD EPYC, Intel Xeon).", "search for low forms with the learned potential PET-MAD and D3(BJ) (192 atoms): 3,108 s on 32 vCPUs (Intel Xeon).", "rev-vdW-DF2 single point in our DFT code, with a search for lower electronic states, 4 runs (188 to 208 atoms): 55 to 153 s each on 16 vCPUs (AMD EPYC, AMD EPYC 9755).", "RPBE single point in our DFT code, with a search for lower electronic states, 4 runs (188 to 208 atoms): 40 to 156 s each on 16 vCPUs (AMD EPYC, AMD EPYC 9755).", "HSE06-D3(BJ) single point in our DFT code, with a search for lower electronic states (192 atoms): 16 s on one H200.", "ωB97M-V single point in our DFT code, with a search for lower electronic states (192 atoms): 45 s on one H200.", "HSE06-D3(BJ) single point in our DFT code, with a search for lower electronic states (208 atoms): 704 s on 16 vCPUs (Intel Xeon 6975P-C).", "a run of our DFT code that needed more memory (208 atoms): 1,140 s on 16 vCPUs (Intel Xeon).", "ωB97M-V single point in our DFT code, with a search for lower electronic states, 3 runs (188 to 208 atoms): 45 to 53 s each on one H100.", "search for a molecule's low forms with the learned potential OrbMol-v2, 3 runs (4 to 20 atoms): 21 to 85 s each on 8 vCPUs (AMD EPYC, Intel Xeon).", "r²SCAN+rVV10 relaxation of a molecule in our DFT code, with the learned potential OrbMol-v2 choosing the steps, 4 runs (4 to 20 atoms): 13 to 62 s each on 16 vCPUs (AMD EPYC, Intel Xeon).", "r²SCAN+rVV10 single point of a molecule in our DFT code, with a search for lower electronic states, 2 runs (4 to 16 atoms): 29 to 47 s each on 8 vCPUs (AMD EPYC).", "rev-vdW-DF2 single point of a molecule in our DFT code, with a search for lower electronic states, 2 runs (4 to 16 atoms): 18 to 30 s each on 8 vCPUs (AMD EPYC).", "RPBE single point of a molecule in our DFT code, with a search for lower electronic states, 2 runs (4 to 16 atoms): 10 to 15 s each on 8 vCPUs (AMD EPYC).", "HSE06-D3(BJ) single point of a molecule in our DFT code, with a search for lower electronic states (16 atoms): 13 s on one H200.", "ωB97M-V single point of a molecule in our DFT code, with a search for lower electronic states (16 atoms): 20 s on one H200.", "HSE06-D3(BJ) single point in our DFT code, with a search for lower electronic states, 2 runs (188 atoms): 20 to 25 s each on one H100.", "r²SCAN+rVV10 single point of a molecule in our DFT code, with a search for lower electronic states, 2 runs (20 atoms): 59 to 64 s each on 16 vCPUs (Intel Xeon).", "rev-vdW-DF2 single point of a molecule in our DFT code, with a search for lower electronic states (20 atoms): 37 s on 16 vCPUs (AMD EPYC).", "RPBE single point of a molecule in our DFT code, with a search for lower electronic states (20 atoms): 27 s on 16 vCPUs (Intel Xeon Platinum 8488C).", "HSE06-D3(BJ) single point of a molecule in our DFT code, with a search for lower electronic states (20 atoms): 11 s on one H100.", "ωB97M-V single point of a molecule in our DFT code, with a search for lower electronic states (20 atoms): 18 s on one H100.", "HSE06-D3(BJ) single point of a molecule in our DFT code, with a search for lower electronic states (4 atoms): 20 s on 8 vCPUs (AMD EPYC).", "ωB97M-V single point of a molecule in our DFT code, with a search for lower electronic states (4 atoms): 63 s on 8 vCPUs (AMD EPYC).", "r²SCAN+rVV10 single point of the bulk crystal in our DFT code, with a search for lower electronic states (8 atoms): 4 s on 16 vCPUs (AMD EPYC).", "rev-vdW-DF2 single point of the bulk crystal in our DFT code, with a search for lower electronic states (8 atoms): 4 s on 16 vCPUs (AMD EPYC).", "RPBE single point of the bulk crystal in our DFT code, with a search for lower electronic states (8 atoms): 3 s on 16 vCPUs (AMD EPYC).", "HSE06-D3(BJ) single point of the bulk crystal in our DFT code, with a search for lower electronic states (8 atoms): 42 s on 16 vCPUs (AMD EPYC).", "ωB97M-V single point of the bulk crystal in our DFT code, with a search for lower electronic states (8 atoms): 23 s on one H200."]}